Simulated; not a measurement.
{"formula": "Cu3S2", "space_group": "Cm", "property": "relaxed structure and formation energy", "method": {"name": "r²SCAN", "program": "dft", "known_error": "On compounds other than oxides and halides in our tests, it missed measured formation enthalpies by 0.06 eV per atom and volumes by 1.6% on average. Its competing phases and elements may have used any of our builds. Put on one zero, their energies agreed within 0.13 meV per atom in nine of ten, but about one magnetic run in fifty ended in another state."}, "notes": ["A learned potential took the relaxation's first steps, and DFT finished it. No distortion of lower symmetry was looked for, except any that an order of spins or orbitals brings, so the crystal may be unstable against one.", "The hull is built from a list of measured and predicted phases of these elements, in the same method. Most of those were relaxed by a learned potential and then loosely by DFT, which in a few left the potential's cell as it was.", "In our tests the cohesive energies of 22 transition metals missed by 0.4 eV per atom on average, and a compound carries its elements' errors in proportion.", "The states at the Fermi level are averaged over about 0.1 eV.", "A label such as Cu1 counts that element's sites, in the structure's order.", "The formation energy is relative to fcc Cu and orthorhombic S₈."], "values": {"formation_energy_eV_per_atom": -0.245, "energy_above_hull_meV_per_atom": 22, "cohesive_energy_eV_per_atom": 3.76, "band_gap_eV": 0.0, "states_at_fermi_level_per_eV_per_atom": 0.49, "unenhanced_sommerfeld_coefficient_mJ_per_K2_per_mol_of_atoms": 1.15, "density_g_per_cm3": 5.27, "volume_Å3_per_atom": 16.05, "magnetic_order": "none", "dimensions_of_bonding": 3, "is_polar": true, "nearest_neighbours_Å": {"Cu–S": 2.23}, "neighbours": {"Cu1": "4 S (2 at 2.26 and 2 at 2.42 Å) and 1 Cu at 2.54 Å [CuS₄ tetrahedron, angles 102 to 123°]", "Cu2": "3 S (2 at 2.25 and 1 at 2.28 Å) and 3 Cu (2 at 2.53 and 1 at 2.54 Å)", "Cu3": "3 S (2 at 2.23 and 1 at 2.26 Å) and 2 Cu at 2.53 Å [CuS₃, with angles of 115 and 118°; 1 more S at 2.92 Å]", "S1": "5 Cu (2 at 2.23, 2 at 2.26 and 1 at 2.28 Å)", "S2": "5 Cu (2 at 2.25, 1 at 2.26 and 2 at 2.42 Å)"}, "lowest_mixture_of_other_formulas": [{"formula": "Cu7S4", "space_group": "Pnma", "share_of_atoms": 0.55, "formation_energy_eV_per_atom": -0.237, "structure_is_from": "the Materials Project"}, {"formula": "Cu5S4", "space_group": "I-42m", "share_of_atoms": 0.45, "formation_energy_eV_per_atom": -0.273, "structure_is_from": "Alexandria"}], "energy_above_that_mixture_meV_per_atom": 8}, "structure": {"cell": {"a": 6.739, "b": 3.757, "c": 6.643, "beta": 107.45}, "sites": [["Cu", "2a", 0, 0, 0], ["Cu", "2a", 0.1247, 0, 0.6755], ["Cu", "2a", 0.5188, 0, 0.4086], ["S", "2a", 0.1709, 0, 0.3487], ["S", "2a", 0.65, 0, 0.8692]], "relaxed_in": "r²SCAN", "before_relaxation": {"source": "a calculated one from the Alexandria database", "space_group": "Cm", "cell": {"a": 6.849, "b": 3.759, "c": 6.689, "beta": 106.83}, "sites": [["Cu", "2a", 0, 0, 0], ["Cu", "2a", 0.127, 0, 0.6736], ["Cu", "2a", 0.5148, 0, 0.3991], ["S", "2a", 0.1731, 0, 0.3469], ["S", "2a", 0.6553, 0, 0.8712]]}}, "notes_on_the_results": {"notes": ["Through its 4 S, Cu1 shares an edge with 1 Cu, and corners with 14 Cu (Cu–S–Cu 94 to 152°). Through its 3 S, Cu2 shares an edge with 1 Cu, and corners with 10 Cu (Cu–S–Cu 68 to 152°). Through its 3 S, Cu3 shares corners with 12 Cu (Cu–S–Cu 68 to 118°).", "The crystal lies 22 meV per atom above another structure of this formula, one built by analogy with a form of Cu₃Se₂, in space group P-42_1m. That structure has a formation energy of −0.267 eV per atom and 15.3 Å³ per atom, and is listed with 10 atoms in its primitive cell. On its own mesh of k-points, that structure's gap is zero in r²SCAN (a full calculation may find another magnetic order, and a gap that differs by about 1 eV).", "No lower state came from starting with parallel spins."]}, "run_times": {"relaxation_and_ground_state": ["The learned potential PET-MAD, first guess at the structure, which DFT may not use (5 atoms): 12 s on 4 vCPUs (AMD EPYC).", "r²SCAN single point, 5 runs (5 atoms): from 10 s (480 k-points, light settings) to 23 s (1,183 k-points) on 4 vCPUs (AMD EPYC), summing to 82 s.", "r²SCAN relaxation (5 atoms, 500 k-points, 6 steps): 15 s on 16 vCPUs (AMD EPYC).", "r²SCAN single point with band energies (5 atoms, 576 k-points, bands at 714 k-points): 10 s on 16 vCPUs (AMD EPYC).", "Together these used 13 vCPU-minutes."]}}